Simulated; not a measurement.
{"material": "amorphous SiO₂/largely crystalline HfO₂ with an oxide layer of 75% Al and 25% Po", "family": "dipole layers between amorphous silica and largely crystalline hafnia", "design": {"dopant": "Po", "codopant": "Al", "share": 75}, "added_cations_1e14_per_cm2": {"Al": 5.44, "Po": 1.81}, "method": "Learned potentials made this structure. NEP89 quenched the two films, and PET-MAD relaxed them, and then, with every mass set to 25 u, melted the middle of the stack at 5000 K, held it at 3200 K for 4.5 ps, cooled it to 1400 K in 9 ps and then to 100 K, and relaxed it. r²SCAN at 500 eV (PAW, Γ point, dipole correction) then relaxed it for up to 12 steps, towards 0.12 eV/Å. Atoms tagged 0 stayed where the potentials put them, and those tagged 2 moved as one body. The undoped stacks' and crystalline oxides' values were calculated beforehand in the DFT code, with the same PAW files. A threshold shift is the vacuum step of a blank, which is the same stack with a layer of HfO₂, less this stack's.", "check_against_measurements": "This method missed its check: for six elements, differences between mean shifts were 0.32 V off, where 0.25 was allowed and predicting no change gives 0.44. That supports a large change's direction, and not its size. The other quantities are unchecked. Measured with Al alone, in other stacks: +40 mV for each 10¹⁴/cm² (Suarez-Segovia et al., IEEE Electron Device Letters), and +0.12 V for 0.56 nm of its oxide (Zheng et al., IEEE Transactions on Electron Devices, 2022). No measured shift was compared for Po.", "limits": "There is no silicon channel, gate metal or fixed charge, and the layer was put at the interface by hand. The potentials have no explicit long-range electrostatics. PET-MAD's energies favour large dipoles more than r²SCAN's do, so it probably exaggerates differences between layers. The slab's free faces can set its gap. The melt's height is fixed by an assumed volume for each oxide, which the added thickness mostly repeats.", "note": "This is one small glass. Its step scatters from glass to glass by 0.6 to 1.2 V, depending on the layer, so only the mean of many is a prediction. A state's shares are as the DFT code divides it among the atoms, and another division would give other shares.", "zero_of_the_shifts": "The blank only adds HfO₂ to HfO₂, which should shift nothing, yet its vacuum step lies 0.26 ± 0.05 V from that of the stack with no layer, for an unknown cause. So the zero of these shifts is unsure by about that much, and those from the blank were mostly more negative than the measured ones.", "threshold_shift_of_all_cells_V": {"mean": -0.368, "standard_error": 0.079, "cells": 126, "mean_from_the_stack_with_no_layer": -0.106}, "r2SCAN": {"vacuum_step_hafnia_less_silica_eV": -0.153, "slab_gap_eV": 1.614, "highest_filled_state_shares": {"O": 0.95, "Si": 0.0, "Hf": 0.05, "Al": 0.0, "Po": 0.0}, "lowest_empty_state_shares": {"O": 0.45, "Si": 0.02, "Hf": 0.01, "Al": 0.01, "Po": 0.51}, "threshold_shift_V": -1.432, "largest_force_left_eV_per_angstrom": 0.048, "dopants": {"Al": {"effective_coordination_number": 4.14, "oxygen_bond_angstrom": 1.786, "share_of_its_oxygens_on_Si": 0.41, "share_of_its_oxygens_on_Hf": 0.64}, "Po": {"effective_coordination_number": 3.84, "oxygen_bond_angstrom": 2.096, "share_of_its_oxygens_on_Si": 0.67, "share_of_its_oxygens_on_Hf": 0.22}}, "Si_O_Si_bridges": 39, "oxygens_on_one_Si": 17, "O_O_bonds": 0}, "structure_from_the_learned_potentials": {"cell_angstrom": [10.5, 10.5, 29.0], "elements": "O O Si O O O O Si O O O Si O O O Si O Si Si O O O O O O O Si O Si Si O O O Si O O Si O Si O Si O O O O Si O O Si O Si O O O O Si O O Si O O Si Si O O Si Si O Si Si O O O Hf O Hf O Hf Hf Hf Hf Hf O O O O O Hf O O O O O O O Hf O Hf O Hf O Hf O O Hf O Hf O Hf O O O Hf O O O O Hf O O O O O Hf O Hf Hf O O O Hf O Hf O O O O Hf O Hf O O O O O Al Al Al Po O O O O Al O O O Al O O O Po O Al O", "tags": "011101100111100111110100110110010101000001100110000011000111101100001101111222121222221211121211222122211122121111222122121211211211111122222121111111111111111111111", "positions_angstrom": [[8.967, 6.445, 8.387], [6.074, 10.39, 15.27], [2.138, 2.646, 11.754], [4.933, 6.828, 9.904], [9.405, 0.626, 8.273], [8.253, 6.108, 12.574], [9.379, 4.938, 10.568], [9.169, 3.607, 6.518], [5.308, 5.463, 5.56], [5.63, 3.347, 13.759], [9.906, 9.433, 12.713], [7.366, 7.37, 12.118], [3.191, 6.66, 11.947], [7.286, 8.563, 8.151], [1.901, 3.538, 7.8], [2.154, 9.285, 16.605], [1.022, 2.169, 12.773], [2.037, 4.365, 9.164], [9.62, 10.352, 9.671], [2.799, 9.486, 9.869], [4.008, 9.13, 7.64], [3.623, 4.696, 9.335], [6.119, 5.39, 7.992], [0.86, 5.498, 9.06], [4.979, 10.343, 11.895], [8.939, 2.174, 12.814], [3.455, 10.267, 8.635], [10.226, 4.423, 13.085], [1.896, 10.202, 10.99], [6.698, 5.622, 6.44], [3.082, 10.198, 5.478], [0.54, 0.266, 10.379], [2.336, 0.606, 7.812], [6.745, 0.626, 16.673], [7.866, 4.524, 6.093], [2.846, 1.164, 11.21], [9.377, 0.523, 6.646], [7.292, 7.122, 6.084], [1.704, 3.716, 6.198], [3.676, 7.601, 5.344], [1.979, 0.696, 6.217], [2.007, 9.292, 12.275], [5.779, 7.183, 12.296], [3.804, 6.419, 7.524], [4.608, 0.813, 9.158], [4.931, 3.504, 12.337], [8.412, 0.229, 10.658], [8.884, 2.026, 6.194], [8.414, 7.812, 9.062], [9.402, 3.874, 8.103], [4.685, 5.792, 8.715], [0.396, 0.261, 6.069], [1.664, 3.434, 10.454], [3.318, 3.328, 12.582], [2.661, 4.949, 5.635], [9.754, 5.168, 9.008], [0.123, 4.007, 5.836], [0.291, 6.75, 11.995], [10.212, 2.867, 13.523], [5.187, 4.873, 11.585], [7.767, 7.675, 10.572], [7.172, 8.71, 6.517], [9.704, 5.564, 12.051], [5.306, 2.364, 11.218], [8.358, 9.813, 6.148], [4.127, 9.036, 6.023], [3.829, 6.07, 5.941], [2.122, 2.226, 5.641], [4.67, 6.4, 11.453], [4.639, 0.972, 10.816], [5.762, 9.239, 5.851], [9.704, 8.776, 9.267], [7.19, 4.383, 19.87], [7.27, 3.238, 18.107], [2.752, 10.401, 15.536], [3.794, 9.374, 22.121], [0.292, 5.493, 23.601], [2.041, 1.538, 23.224], [5.317, 4.356, 15.495], [7.289, 4.13, 22.131], [5.468, 5.689, 19.537], [2.042, 6.79, 23.229], [9.032, 5.541, 21.649], [7.294, 7.938, 23.656], [9.03, 0.29, 21.638], [0.292, 7.936, 23.651], [3.875, 9.611, 20.072], [0.291, 4.127, 22.126], [8.526, 6.812, 17.722], [7.372, 9.616, 19.925], [3.922, 1.641, 19.578], [5.544, 8.26, 21.84], [5.468, 4.253, 17.957], [2.041, 5.54, 21.645], [3.413, 6.994, 19.487], [10.271, 8.575, 14.591], [7.289, 2.685, 23.653], [7.291, 9.376, 22.121], [9.038, 3.014, 21.837], [9.013, 5.795, 19.455], [9.041, 8.26, 21.837], [0.29, 9.375, 22.122], [7.286, 0.243, 23.595], [0.244, 4.348, 20.054], [7.054, 8.207, 18.239], [0.268, 9.734, 19.935], [9.037, 1.54, 23.223], [5.54, 3.014, 21.839], [2.013, 0.467, 19.578], [5.543, 5.542, 21.647], [9.32, 6.997, 15.026], [7.768, 10.103, 17.424], [0.348, 3.033, 18.456], [7.467, 1.717, 19.432], [3.793, 0.24, 23.594], [2.043, 3.011, 21.834], [0.292, 2.684, 23.646], [9.133, 0.399, 19.447], [5.539, 0.291, 21.635], [3.792, 7.935, 23.651], [7.256, 6.905, 19.848], [2.042, 8.261, 21.837], [5.724, 1.504, 17.608], [5.543, 6.789, 23.234], [4.562, 8.612, 14.27], [3.595, 3.128, 18.154], [5.539, 1.536, 23.224], [0.224, 6.815, 19.405], [3.799, 4.402, 19.964], [0.283, 0.243, 23.594], [5.555, 0.44, 19.501], [9.096, 4.111, 18.082], [1.867, 5.786, 19.591], [7.658, 1.915, 16.205], [1.771, 7.611, 14.225], [0.242, 1.72, 19.949], [7.288, 5.494, 23.611], [9.04, 6.791, 23.233], [3.788, 2.683, 23.653], [3.792, 4.127, 22.128], [2.038, 0.288, 21.641], [3.968, 3.12, 16.194], [3.791, 5.493, 23.603], [5.37, 7.11, 18.142], [7.438, 8.523, 13.317], [9.355, 1.326, 15.949], [6.344, 8.608, 14.707], [3.962, 8.403, 18.539], [8.349, 0.198, 12.771], [1.945, 4.408, 18.064], [2.482, 9.61, 18.138], [1.977, 1.843, 18.031], [9.156, 10.386, 14.936], [1.782, 7.501, 12.451], [9.786, 1.377, 17.662], [10.269, 2.556, 15.093], [5.331, 9.522, 18.067], [3.361, 7.309, 14.974], [7.201, 4.834, 16.056], [6.865, 7.714, 16.035], [0.61, 9.139, 16.303], [4.156, 0.136, 14.097], [4.311, 5.898, 14.932], [8.073, 6.373, 16.071], [3.119, 7.955, 16.586]]}, "structure_after_r2SCAN": {"cell_angstrom": [10.5, 10.5, 29.0], "elements": "O O Si O O O O Si O O O Si O O O Si O Si Si O O O O O O O Si O Si Si O O O Si O O Si O Si O Si O O O O Si O O Si O Si O O O O Si O O Si O O Si Si O O Si Si O Si Si O O O Hf O Hf O Hf Hf Hf Hf Hf O O O O O Hf O O O O O O O Hf O Hf O Hf O Hf O O Hf O Hf O Hf O O O Hf O O O O Hf O O O O O Hf O Hf Hf O O O Hf O Hf O O O O Hf O Hf O O O O O Al Al Al Po O O O O Al O O O Al O O O Po O Al O", "tags": "011101100111100111110100110110010101000001100110000011000111101100001101111222121222221211121211222122211122121111222122121211211211111122222121111111111111111111111", "positions_angstrom": [[8.967, 6.445, 8.387], [6.008, 10.42, 15.154], [2.15, 2.674, 11.74], [4.924, 6.855, 9.881], [9.405, 0.626, 8.273], [8.213, 6.12, 12.541], [9.36, 4.942, 10.558], [9.169, 3.607, 6.518], [5.308, 5.463, 5.56], [5.651, 3.331, 13.695], [9.869, 9.482, 12.605], [7.346, 7.398, 12.091], [3.166, 6.684, 11.892], [7.286, 8.563, 8.151], [1.901, 3.538, 7.8], [2.042, 9.263, 16.515], [1.066, 2.207, 12.792], [2.034, 4.367, 9.162], [9.6, 10.359, 9.672], [2.779, 9.501, 9.862], [4.008, 9.13, 7.64], [3.619, 4.701, 9.335], [6.119, 5.39, 7.992], [0.86, 5.498, 9.06], [4.972, 10.444, 11.948], [9.0, 2.173, 12.685], [3.455, 10.267, 8.635], [10.224, 4.453, 13.05], [1.875, 10.238, 10.972], [6.698, 5.622, 6.44], [3.082, 10.198, 5.478], [0.52, 0.304, 10.363], [2.336, 0.606, 7.812], [6.678, 0.644, 16.566], [7.866, 4.524, 6.093], [2.839, 1.192, 11.183], [9.377, 0.523, 6.646], [7.292, 7.122, 6.084], [1.704, 3.716, 6.198], [3.676, 7.601, 5.344], [1.979, 0.696, 6.217], [1.984, 9.32, 12.248], [5.752, 7.235, 12.286], [3.804, 6.419, 7.524], [4.608, 0.813, 9.158], [4.959, 3.536, 12.281], [8.364, 0.232, 10.615], [8.884, 2.026, 6.194], [8.414, 7.812, 9.062], [9.402, 3.874, 8.103], [4.685, 5.792, 8.715], [0.396, 0.261, 6.069], [1.643, 3.439, 10.44], [3.347, 3.368, 12.518], [2.661, 4.949, 5.635], [9.754, 5.168, 9.008], [0.123, 4.007, 5.836], [0.246, 6.791, 11.948], [10.212, 2.89, 13.47], [5.211, 4.924, 11.558], [7.74, 7.679, 10.547], [7.172, 8.71, 6.517], [9.675, 5.59, 12.034], [5.309, 2.419, 11.133], [8.358, 9.813, 6.148], [4.127, 9.036, 6.023], [3.829, 6.07, 5.941], [2.122, 2.226, 5.641], [4.659, 6.436, 11.432], [4.638, 1.009, 10.809], [5.762, 9.239, 5.851], [9.7, 8.778, 9.278], [7.062, 4.373, 19.728], [7.174, 3.244, 18.02], [2.618, 10.398, 15.449], [3.688, 9.367, 21.979], [0.186, 5.486, 23.459], [1.935, 1.53, 23.082], [5.255, 4.366, 15.424], [7.183, 4.123, 21.989], [5.35, 5.695, 19.398], [1.936, 6.783, 23.087], [8.926, 5.533, 21.507], [7.188, 7.931, 23.514], [8.924, 0.282, 21.496], [0.186, 7.928, 23.51], [3.809, 9.587, 19.925], [0.185, 4.12, 21.984], [8.451, 6.836, 17.59], [7.261, 9.609, 19.78], [3.815, 1.63, 19.418], [5.438, 8.252, 21.698], [5.368, 4.274, 17.763], [1.934, 5.532, 21.504], [3.323, 6.981, 19.346], [10.222, 8.583, 14.476], [7.183, 2.678, 23.512], [7.185, 9.369, 21.979], [8.932, 3.006, 21.695], [8.938, 5.804, 19.325], [8.935, 8.253, 21.695], [0.184, 9.368, 21.98], [7.18, 0.236, 23.453], [0.147, 4.354, 19.904], [6.958, 8.206, 18.116], [0.16, 9.732, 19.78], [8.931, 1.532, 23.081], [5.434, 3.006, 21.698], [1.884, 0.479, 19.448], [5.437, 5.535, 21.505], [9.268, 7.014, 14.907], [7.689, 10.101, 17.288], [0.249, 3.042, 18.318], [7.372, 1.711, 19.312], [3.687, 0.233, 23.452], [1.937, 3.003, 21.692], [0.186, 2.676, 23.504], [9.031, 0.394, 19.335], [5.433, 0.283, 21.494], [3.686, 7.927, 23.509], [7.159, 6.894, 19.705], [1.936, 8.253, 21.695], [5.655, 1.519, 17.487], [5.437, 6.782, 23.092], [4.469, 8.676, 14.204], [3.488, 3.102, 17.995], [5.433, 1.529, 23.082], [0.145, 6.81, 19.248], [3.703, 4.386, 19.8], [0.177, 0.235, 23.452], [5.442, 0.426, 19.377], [8.992, 4.114, 17.947], [1.78, 5.769, 19.45], [7.582, 1.918, 16.057], [1.715, 7.618, 14.15], [0.15, 1.728, 19.817], [7.182, 5.486, 23.469], [8.934, 6.783, 23.091], [3.682, 2.675, 23.511], [3.686, 4.119, 21.986], [1.932, 0.28, 21.499], [3.905, 3.047, 16.025], [3.685, 5.485, 23.461], [5.275, 7.13, 18.013], [7.421, 8.582, 13.249], [9.276, 1.345, 15.855], [6.254, 8.626, 14.589], [3.872, 8.407, 18.413], [8.323, 0.244, 12.713], [1.852, 4.396, 17.908], [2.376, 9.609, 18.031], [1.865, 1.835, 17.88], [9.125, 10.42, 14.822], [1.754, 7.53, 12.384], [9.684, 1.377, 17.554], [10.208, 2.585, 15.037], [5.231, 9.54, 17.898], [3.314, 7.322, 14.883], [7.144, 4.865, 15.901], [6.787, 7.717, 15.894], [0.501, 9.099, 16.218], [4.094, 0.202, 14.136], [4.256, 5.903, 14.807], [8.01, 6.394, 15.947], [3.036, 7.954, 16.489]]}, "run_times": ["melt and quench of 2 cells with the learned potential PET-MAD, 64 runs (165 atoms): 3,810 to 7,407 s each on 4 vCPUs (AMD EPYC).", "r²SCAN relaxation, 127 runs (165 atoms): 298 to 1,766 s each on 16 vCPUs (AMD EPYC, Intel Xeon).", "HSE06 single point, 4 runs (165 atoms): 636 to 881 s each on 16 vCPUs (AMD EPYC, Intel Xeon)."]}